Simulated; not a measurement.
{"formula": "TlPuSn2Br8", "space_group": "P2/m", "property": "effective masses", "method": {"name": "r²SCAN+rVV10 without spin–orbit coupling or phonons, as the bare bands' conductivity masses, averaged over each edge's carriers at 300 K", "program": "The DFT code and BoltzTraP2 26.3.1"}, "notes": ["A carrier's mass is the harmonic mean over directions.", "The distance to the next band is the least at one k-point, among the states within 0.1 eV of the edge.", "A density-of-states mass is that of one band with both spins which would hold as many carriers.", "The moments are held in their order, which a real crystal may have lost at 300 K. Another order, even of nearly the same energy, can halve or double a heavy mass.", "Values are capped at 50 mₑ. A heavier mass is only rough, and the interpolation's noise can make it far too light.", "In reality an actinide's 5f bands are much changed by spin–orbit coupling and by correlation, which are left out, so the figures for any edge that is made of them are only a rough guide.", "Coordinates of k are in the reciprocal axes of the conventional cell.", "The remaining notes are on the crystal's structure and ground state.", "A partly filled 5f shell has several states in r²SCAN, and a calculation can end in one that is up to 0.1 eV per atom above the lowest, with another gap and another ranking of the magnetic orders.", "r²SCAN puts the filled 5f levels of plutonium too high and the empty ones too low, so the real gap may be much wider than r²SCAN's, as it was by 1.5 to 2 eV in our tests of three dioxides.", "With spin–orbit coupling a gap in r²SCAN+rVV10 is usually too narrow, so it needn't be nearer the real one than the gap without.", "r²SCAN+rVV10 can choose the wrong magnetic order, or give one to a crystal that really has none."], "caution": "Some of these results are doubtful; see the notes after them.", "structure": {"cell": {"a": 6.835, "b": 8.877, "c": 7.099, "beta": 90.78}, "sites": [["Tl", "1a", 0, 0, 0], ["Pu", "1b", 0, 0.5, 0], ["Sn", "2l", 0.5, 0.2471, 0.5], ["Br", "2m", 0.2611, 0, 0.6221], ["Br", "2n", 0.2288, 0.5, 0.6626], ["Br", "4o", 0.2635, 0.2756, 0.1479]], "relaxed_in": "r²SCAN+rVV10", "starting_structure": "a calculated one from the Alexandria database"}, "values": {"electron_mass_mₑ": "over 50", "electron_masses_by_direction_mₑ": {"at 19° from [101]": "over 50", "along b": "over 50", "at 21° from [10−1]": "over 50"}, "electron_density_of_states_mass_mₑ": 13, "effective_density_of_conduction_states_at_300_K_per_cm3": 1.2e+21, "conduction_bottom_at": "near k = (0.31, 0.5, −0.42)", "distance_to_the_next_conduction_band_of_its_spin_eV": 0.03, "distance_to_the_conduction_bottom_of_the_other_spin_eV": 1.19, "hole_mass_mₑ": 47, "hole_masses_by_direction_mₑ": {"at 5° from [101]": 22, "at 7° from [10−1]": "over 50", "along b": "over 50"}, "hole_density_of_states_mass_mₑ": 8.8, "effective_density_of_valence_states_at_300_K_per_cm3": 6.6e+20, "valence_top_at": "zone-boundary point k = (0.5, 0.5, 0)", "distance_to_the_next_valence_band_of_its_spin_eV": 0.0, "distance_to_the_valence_top_of_the_other_spin_eV": 0.47}, "ground_state": {"method": "r²SCAN+rVV10", "program": "dft", "energy_above_hull_meV_per_atom": 77, "magnetic_order": "ferromagnetic", "kind_of_order_is_decided_in_this_method": false}, "notes_on_the_results": {"notes": ["Electrons, whose edge lies at a point near k = (0.31, 0.5, −0.42): 69 mₑ at 19° from [101], 88 along b and 110 at 21° from [10−1], with a harmonic mean of 86. Their density-of-states mass, that of one band with both spins which would hold as many carriers as all their valleys do, is 12.9 mₑ. At the edge's own wavevector, the next band of its spin lies 0.09 eV higher. Among the states within 0.1 eV of the edge, that vertical distance falls to about 0.03 eV. The other spin's edge lies about 1.19 eV higher.", "Holes, whose edge lies at the zone-boundary point k = (0.5, 0.5, 0): 22.3 mₑ at 5° from [101], 92 at 7° from [10−1] and 130 along b, with a harmonic mean of 47.3. Their density-of-states mass, that of one band with both spins which would hold as many carriers as all their valleys do, is 8.84 mₑ. At the edge's own wavevector, the next band of its spin lies 0.14 eV lower. Among the states within 0.1 eV of the edge, that vertical distance falls to zero. The other spin's edge lies about 0.47 eV lower.", "HSE06 puts the valence top at zone-boundary point k = (0, 0.5, 0), so the holes' masses may differ from these.", "The gap of these bands, 1.02 eV, is well under HSE06's, 2.56, so their edges may be other states than the real ones, or have other shapes.", "The remaining notes are on the crystal's structure and ground state.", "The ground state's moments on plutonium are the spins alone, without the orbital moments that spin–orbit coupling brings. The real moments on plutonium, and their order, may be quite different, or they may vanish.", "The magnetic order is undecided, since the lowest states are too close to rank with confidence."], "on_the_method": {"known_error": "We have no test on magnets or on bands as narrow as its electrons' and holes', whose masses depend strongly on the functional, and whose real carriers often hop as small polarons."}}, "run_times": {"this_property": ["r²SCAN+rVV10 single point with band energies, 6 runs (12 atoms, 120 k-points, spin-polarised): from 75 s (bands at 26 k-points) to 3.5 min (bands at 320 k-points) on 16 vCPUs (Intel Xeon), summing to 14 min.", "BoltzTraP2, band interpolation and Boltzmann transport (12 atoms, 7 bands, 201 irreducible k-points): 4 s on 4 vCPUs (AMD EPYC).", "Together these used 3.7 vCPU-hours."]}}